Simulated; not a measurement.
{"formula": "PdPt6Sn", "space_group": "P4/mmm", "property": "orbital make-up of the electronic states", "method": {"name": "r²SCAN, with Löwdin's projections of the states", "program": "our DFT code", "known_error": "In our tests on 61 crystals, our DFT code and VASP agreed within 0.05 eV on a centre and 1 point on a share nine times in ten, but another choice of orbitals often changes a share by 10 to 60% of itself, and typically moves a centre by 0.1 eV, or by 0.3 for an early metal's d and 0.7 for a metal's p."}, "notes": ["Our DFT code projects the states on free atoms' orbitals, made orthogonal by Löwdin's method, and our own script averages over energy, so counts and shares are approximate.", "A shell's centre is the mean energy of the middle 80% of its filled states, over all its element's atoms, and its marks are the means around their 10% and 90% points. Its count includes its share of the bonds, so a formally empty shell has one too.", "Energies are from the Fermi level, and states are counted down to −12 eV, or −17 for Sn 5s and Sn 5p. A shell may have gaps between its marks, so its centre is a mean and needn't be a level. Weight in a distant band can pull a mark far out, and the centre too.", "Densities of states are of both spins, and are converged to about 5%, except beside narrow peaks and in dips. Those at the Fermi level are averaged over about 0.1 eV, so beside a steep edge they take in its tail.", "The rest of the states lies in shells that aren't named, such as most elements' outer s, or in no orbital, as between the atoms. Most metals' empty p shells aren't projected on, so their neighbours' counts and shares take in part of that weight.", "These states are calculated without spin–orbit coupling, which would split Pt 5d and Sn 5p."], "structure": {"cell": {"a": 3.998, "c": 7.865}, "sites": [["Pd", "1a", 0, 0, 0], ["Pt", "1c", 0.5, 0.5, 0], ["Pt", "1d", 0.5, 0.5, 0.5], ["Pt", "4i", 0, 0.5, 0.2482], ["Sn", "1b", 0, 0, 0.5]], "relaxed_in": "r²SCAN", "starting_structure": "a calculated one from the Alexandria database"}, "values": {"filled_shells": {"Pd 4d": {"electrons_per_atom": 9.2, "centre_eV": -2.67, "lower_mark_eV": -5.3, "upper_mark_eV": -0.5}, "Pt 5d": {"electrons_per_atom": 9.0, "centre_eV": -3.31, "lower_mark_eV": -5.8, "upper_mark_eV": -0.8}, "Sn 5s": {"electrons_per_atom": 1.3, "centre_eV": -8.9, "lower_mark_eV": -10.9, "upper_mark_eV": -2.5}, "Sn 5p": {"electrons_per_atom": 2.5, "centre_eV": -5.35, "lower_mark_eV": -7.7, "upper_mark_eV": -1.9}}, "states_at_the_fermi_level_per_eV_per_atom": 1.03, "mean_states_per_eV_per_atom_in_ranges_from_the_fermi_level": {"−1.5 to 0 eV": 1.13, "−0.3 to 0 eV": 1.13, "0 to 0.3 eV": 0.83, "0 to 1.5 eV": 0.4}, "shares_at_the_fermi_level_percent": {"Pt 5d": 79, "Pd 4d": 11, "Sn 5s": 1, "Sn 5p": 1, "the rest": 7}, "states_at_the_fermi_level_per_eV_per_atom_of_its_element": {"Pd 4d": 0.9, "Pt 5d": 1.09, "Sn 5s": 0.12, "Sn 5p": 0.11}}, "ground_state": {"method": "r²SCAN", "program": "our DFT code", "energy_above_hull_meV_per_atom": 35, "magnetic_order": "none"}, "notes_on_the_results": {"notes": ["Within 1.5 eV of the Fermi level the density of states, per eV and atom and averaged over about 0.1 eV, is highest (1.47) at −0.65 eV. Within 1.5 eV of the Fermi level it is lowest (0.15) at +1.20 eV."]}, "run_times": {"this_property": ["Our DFT code, r²SCAN single point with density of states (8 atoms, 405 k-points, 2,601-point k-mesh for the density of states): 15 s on 16 vCPUs (AMD EPYC)."]}}